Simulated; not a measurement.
{"formula": "C17H15NO", "space_group": "P-1", "property": "refractive index and optical absorption", "method": {"name": "r²SCAN+rVV10 by independent particles, moved to HSE06's gap, without excitons, local fields, phonons or spin–orbit coupling", "program": "dft", "known_error": "In our tests on three crystals of molecules or rare-gas atoms the refractive index was 6 to 9% too high, partly because their relaxed cells are denser than the measured ones."}, "notes": ["Local fields, which are strong in a molecule or a molecular ion, would lower the index most along its bonds, and can halve the birefringence, though they hardly changed a carbonate's.", "The onsets rest on HSE06's gap, which is too narrow in such crystals, and leave out excitons, which lower a real edge and so take back much of that error, or reverse it. In our two tests, that gap lay 0.3 and 0.4 eV above the measured edge of absorption.", "Coordinates of k are in the reciprocal axes of the conventional cell.", "The remaining notes are on the crystal's structure and ground state.", "In a crystal of molecules, the gap in r²SCAN+rVV10 was typically 35 to 45% narrower than by G₀W₀ in our tests."], "structure": {"cell": {"a": 7.135, "b": 7.53, "c": 11.716, "alpha": 86.14, "beta": 76.63, "gamma": 84.79}, "sites": [["C", "2i", 0.0254, 0.4234, 0.3445], ["C", "2i", 0.0217, 0.9002, 0.7482], ["C", "2i", 0.0477, 0.6791, 0.06], ["C", "2i", 0.0576, 0.0685, 0.7953], ["C", "2i", 0.0682, 0.8497, 0.1153], ["C", "2i", 0.1543, 0.1316, 0.277], ["C", "2i", 0.1519, 0.6079, 0.6778], ["C", "2i", 0.1779, 0.2928, 0.3215], ["C", "2i", 0.1743, 0.767, 0.7243], ["C", "2i", 0.2414, 0.1454, 0.737], ["C", "2i", 0.2545, 0.6164, -0.0003], ["C", "2i", 0.2998, 0.1455, 0.614], ["C", "2i", 0.3634, 0.7809, 0.9906], ["C", "2i", 0.3615, 0.2186, 0.7976], ["C", "2i", 0.4151, 0.7066, 0.3844], ["C", "2i", 0.4699, 0.7067, 0.2626], ["C", "2i", 0.469, 0.2179, 0.5544], ["H", "2i", 0.0245, 0.4175, 0.8751], ["H", "2i", 0.042, 0.549, 0.3798], ["H", "2i", 0.0387, 0.2913, 1.006], ["H", "2i", 0.2105, 0.0882, 0.5648], ["H", "2i", 0.2735, 0.0297, 0.263], ["H", "2i", 0.2723, 0.508, 0.6589], ["H", "2i", 0.2701, 0.565, 0.913], ["H", "2i", 0.3164, 0.3159, 0.3386], ["H", "2i", 0.3047, 0.0221, 0.0707], ["H", "2i", 0.3124, 0.7905, 0.7423], ["H", "2i", 0.2834, 0.6499, 0.4321], ["H", "2i", 0.3186, 0.5122, 0.0522], ["H", "2i", 0.325, 0.2152, 0.8926], ["H", "2i", 0.3797, 0.6488, 0.2144], ["H", "2i", 0.512, 0.215, 0.4596], ["O", "2i", 0.4696, 0.2023, 0.0641], ["N", "2i", 0.2476, 0.9072, 0.0572]], "relaxed_in": "r²SCAN+rVV10", "starting_structure": "a measured one from the Crystallography Open Database"}, "values": {"refractive_index_at_long_wavelengths": 1.84, "electronic_permittivity": 3.38, "refractive_index_at_589_nm": 1.91, "refractive_index_at_589_nm_by_polarisation": {"at 46° from c": 1.66, "at 41° from b": 1.96, "at 46° from a": 2.08}, "birefringence_at_long_wavelengths": 0.339, "birefringence_at_589_nm": 0.42, "abbe_number": 15, "onset_of_direct_absorption_at_1_per_μm_eV": 3.84, "onset_above_band_gap_eV": 0.05, "onset_of_direct_absorption_at_10_per_μm_eV": 3.88, "direct_absorption_at_589_nm_per_μm": 0, "efficiency_of_an_ideal_solar_cell_0.5_μm_thick_by_direct_absorption_percent": 0.2}, "ground_state": {"method": "r²SCAN+rVV10", "program": "dft", "energy_above_hull_meV_per_atom": 156, "magnetic_order": "none"}, "notes_on_the_results": {"notes": ["Every transition is moved up by 0.72 eV, which makes the least direct gap 3.84 eV, as in HSE06. The band gap in HSE06 is 3.79 eV, and without phonons nothing is absorbed between the two.", "The transition across r²SCAN+rVV10's least direct gap, at the zone-boundary point k = (0, 0.5, 0), is forbidden or nearly so: its Kane energy 2|p|²/m is under 0.01 eV. The first transition at that point whose mean Kane energy is 1 eV or more lies 0.12 eV higher. But absorption is strong just above that gap, so the transition across the least direct gap doesn't describe the edge.", "Some polarisation reaches 1 per μm at 3.84 eV, and at 4.09 eV all of them do, a spread of 0.25 eV. The first polarisation lies at 56° from c and the last at 44° from c, 84° apart.", "Up to 11 eV, the mean ε₂, smoothed by 0.1 eV, has peaks of 5.3 at 4.1 eV, 4.5 at 5.8 eV and 0.84 at 7.8 eV.", "The remaining notes are on the crystal's structure and ground state.", "Its volume ends 8% smaller than in the measured structure from which it began. The calculation leaves out thermal and zero-point expansion."]}, "run_times": {"this_property": ["HSE06 single point with band energies (68 atoms, 12 k-points, bands at 7 k-points): 43 s on 32 vCPUs (Intel Xeon).", "r²SCAN+rVV10 single point with independent-particle optics (68 atoms, 32 k-points, 8-point k-mesh for the optics, 249 bands, k·p interpolation between the k-points): 74 s on 16 vCPUs (Intel Xeon).", "r²SCAN+rVV10 single point with independent-particle optics (68 atoms, 32 k-points, 1 k-point for the optics, 93 empty bands): 20 s on 16 vCPUs (AMD EPYC).", "Together these used 48 vCPU-minutes."]}}